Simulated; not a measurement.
{"formula": "SrCrIn5", "space_group": "P4/mmm", "property": "relaxed structure and formation energy", "method": {"name": "r²SCAN", "program": "dft", "known_error": "On magnetic metals in our tests, it missed measured formation enthalpies by 0.08 eV per atom and volumes by 2% on average. Its competing phases and elements may have used any of our builds. Put on one zero, their energies agreed within 0.13 meV per atom in nine of ten, but about one magnetic run in fifty ended in another state."}, "notes": ["A learned potential took the relaxation's first steps, and DFT finished it. No distortion of lower symmetry was looked for, except any that an order of spins or orbitals brings, so the crystal may be unstable against one.", "The hull is built from a list of measured and predicted phases of these elements, in the same method. Most of those were relaxed by a learned potential and then loosely by DFT, which in a few left the potential's cell as it was.", "In our tests the cohesive energies of 22 transition metals missed by 0.4 eV per atom on average, and a compound carries its elements' errors in proportion.", "The states at the Fermi level are averaged over about 0.1 eV.", "A label such as In1 counts that element's sites, in the structure's order.", "Our list of phases has no other structure of this formula, so none was compared.", "r²SCAN puts the magnetic metals Cr, Fe and Co too low in energy beside many of their compounds, so one that has been made can seem unstable, most of all where that element is among its competing phases. In our tests, the formation energies of CoSb, Co₂P, Zr₂Co, HfCo₂, FeGe, FeSi and Cr₃Si lay about 0.1 to 0.2 eV per atom above measured ones, but those of Pt's alloys with Cr or Fe (CrPt₃, FePt, FePt₃ and Fe₃Pt) lay about as far below.", "r²SCAN can give a metal moments that are too large, or that the real one lacks, and can choose the wrong order."], "values": {"formation_energy_eV_per_atom": -0.213, "energy_above_hull_meV_per_atom": 81, "cohesive_energy_eV_per_atom": 2.68, "band_gap_eV": 0.0, "states_at_fermi_level_per_eV_per_atom": 0.38, "unenhanced_sommerfeld_coefficient_mJ_per_K2_per_mol_of_atoms": 0.9, "density_g_per_cm3": 6.54, "volume_Å3_per_atom": 25.89, "magnetic_order": "ferromagnetic", "kind_of_order_is_decided_in_this_method": true, "net_moment_μB_per_formula_unit": 3.55, "dimensions_of_bonding": 3, "is_polar": false, "nearest_neighbours_Å": {"Cr–In": 2.86, "In–In": 3.05, "Sr–In": 3.37}, "neighbours": {"Sr": "12 In (8 at 3.37 and 4 at 3.42 Å)", "Cr": "8 In at 2.86 Å [cube]", "In1": "8 In at 3.37 Å and 4 Sr at 3.42 Å [cuboctahedron]", "In2": "2 Cr at 2.86 Å, 7 In (1 at 3.05, 2 at 3.37 and 4 at 3.42 Å) and 2 Sr at 3.37 Å"}, "shortest_distances_of_other_pairs_Å": {"Sr–Cr": 3.87}, "lowest_mixture_of_other_formulas": [{"formula": "SrIn6", "space_group": "P4/nbm", "share_of_atoms": 0.5, "formation_energy_eV_per_atom": -0.297, "structure_is_from": "Alexandria"}, {"formula": "SrIn4", "space_group": "I4/mmm", "share_of_atoms": 0.357, "formation_energy_eV_per_atom": -0.407, "structure_is_from": "the Materials Project"}, {"formula": "Cr", "share_of_atoms": 0.143}], "energy_above_that_mixture_meV_per_atom": 81}, "structure": {"cell": {"a": 4.842, "c": 7.731}, "sites": [["Sr", "1a", 0, 0, 0], ["Cr", "1b", 0, 0, 0.5], ["In", "1c", 0.5, 0.5, 0], ["In", "4i", 0, 0.5, 0.3028]], "relaxed_in": "r²SCAN", "before_relaxation": {"source": "a guess, made by putting other elements into a known structure and scaling its cell", "space_group": "P4/mmm", "cell": {"a": 4.827, "c": 7.896}, "sites": [["Sr", "1a", 0, 0, 0], ["Cr", "1b", 0, 0, 0.5], ["In", "1c", 0.5, 0.5, 0], ["In", "4i", 0, 0.5, 0.3055]]}}, "notes_on_the_results": {"notes": ["The formation energy is relative to fcc Sr (ferromagnetic in r²SCAN, unlike the real metal; the moments lower that metal by about 8 meV per Sr atom), antiferromagnetic bcc Cr and tetragonal In."]}, "run_times": {"relaxation_and_ground_state": ["The learned potential PET-OMat, first guess at the structure, which DFT may not use (7 atoms): 10 s on 4 vCPUs (AMD EPYC).", "r²SCAN single point, 7 runs (spin-polarised): from 7 s (7 atoms, 75 k-points) to 27 s (7 atoms, 512 k-points) on 4 vCPUs (AMD EPYC), summing to 2.3 min.", "r²SCAN single point, 4 runs (spin-polarised): from 10 s (14 atoms, 128 k-points, light settings) to 13 s (14 atoms, 256 k-points) on 16 vCPUs (AMD EPYC), summing to 46 s.", "r²SCAN relaxation (7 atoms, 216 k-points, spin-polarised, 4 steps): 7 s on 16 vCPUs (AMD EPYC).", "r²SCAN single point with band energies (7 atoms, 512 k-points, bands at 144 k-points, spin-polarised): 14 s on 16 vCPUs (AMD EPYC).", "Together these used 28 vCPU-minutes."]}}